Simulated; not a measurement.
{"formula": "Au4Al", "space_group": "I4/m", "property": "optical response and colour of a metal", "method": {"name": "r²SCAN", "program": "dft", "known_error": "In our tests on 21 metals, its reflectance near 633 nm missed the measured one by 4 percentage points in the median, but by 19 to 28 in copper, TiN and AuAl₂, and in an earlier test by 38 in VN."}, "notes": ["The spectrum is that of independent particles, without local fields or spin–orbit coupling. The free electrons' damping isn't calculated, but taken as 0.1 eV. The transitions between bands are smeared by 0.1 eV, and their lifetimes, which would smooth peaks and dips, are left out.", "A reflectance is a flat surface's at normal incidence, and the colour is that of its mirror reflection in daylight. They and ε are means over polarisations. The film is free-standing and has that mean ε, and the sunlight is AM1.5G. The sphere is far smaller than the wavelength, and a value for a range is a mean over photon energy.", "r²SCAN puts the filled d bands of Au too high, so any transitions from them begin too low, in a true metal by some tenths of an eV.", "The lowest plasmon is taken as the first energy at which ε₁ rises through zero with an ε₂ under 2, or under 5 if that zero is sharp."], "caution": "The crystal's structure or ground state is in some doubt; see the notes after the results.", "structure": {"cell": {"a": 7.532, "c": 2.995}, "sites": [["Au", "8h", 0.2229, 0.4217, 0], ["Al", "2a", 0, 0, 0]], "relaxed_in": "r²SCAN", "starting_structure": "a calculated one from the Alexandria database"}, "values": {"unscreened_plasma_energy_of_free_electrons_eV": 7.69, "least_unscreened_plasma_energy_over_polarisations_eV": 7.47, "polarisation_of_plasmon_and_onset": "none, as they are those of the mean ε", "lowest_plasmon_eV": null, "interband_onset_eV": null, "reflectance_percent": {"450 nm": 57, "550 nm": 70, "633 nm": 76, "650 nm": 77}, "permittivity_at_633_nm": {"ε1": -15, "ε2": 11}, "interband_ε2": {"0.5 eV": 62, "0.75 eV": 49, "1 eV": 37, "1.25 eV": 16, "1.5 eV": 12, "2 eV": 9.7, "3 eV": 7.2, "5 eV": 4.7}, "plasmonic_quality_−ε1/ε2_at_633_nm": 1.4, "colour_CIELAB": {"L*": 87, "a*": 1, "b*": 11, "C*": 11}, "sunlight_absorbed_by_an_opaque_piece_percent": 23, "daylight_through_a_10_nm_film_percent": 35, "width_of_hyperbolic_range_eV": 0.0, "absorption_of_a_small_sphere_in_water_um2_per_um3": {"400 to 700 nm": 25, "700 to 1350 nm": 2.3}, "mean_interband_ε2_from_800_to_2500_nm": 33}, "ground_state": {"method": "r²SCAN", "program": "dft", "energy_above_hull_meV_per_atom": 19, "magnetic_order": "none"}, "notes_on_the_results": {"notes": ["The free electrons' plasma energy is 7.69 eV (7.5 across c and 8.1 along c). The mean ε₁ first rises through zero at 4.98 eV, but with an ε₂ of 4.8 that is too damped to count as a plasmon. With such a loss a zero counts only if its width is under a fifth of its energy, and this one's width is more than that energy. The mean ε has no plasmon up to 21 eV.", "The mean ε₂ of the transitions between bands is already over 1 at 0.3 eV, the lowest energy that is looked at, so no onset is given.", "At 633 nm, depending on the polarisation, it reflects 75% across c and 79% along c, a contrast of 4 points.", "The absorption of a small sphere of it in water has no strong, clear peak between 0.5 and 5 eV, but rises to 72 μm² per μm³ by 5 eV. The sphere's plasmon needs ε₁ near −3.5 and a small ε₂.", "From 4.77 eV to 5.14 eV, ε₁ is negative for one polarisation and positive for another, and that is the widest of several such stretches. But to count as hyperbolic it has to be larger in size than ε₂ in both, and no such range is 0.05 eV wide. Within that stretch it comes nearest at 4.92 eV, where ε is −0.26 + 4.7i across c and 0.28 + 4.8i along c.", "The remaining notes are on the crystal's structure and ground state.", "The crystal lies 19 meV per atom above another structure of this formula, a measured one (COD 1523317) in space group P2_13."]}, "run_times": {"this_property": ["r²SCAN single point with independent-particle optics (5 atoms, 640 k-points, 160-point k-mesh for the optics, 67 bands, k·p interpolation between the k-points): 16 s on 4 vCPUs (AMD EPYC)."]}}